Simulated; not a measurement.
{"formula": "KFeTc2O8", "space_group": "C2/m", "property": "band gap", "method": {"name": "HSE06, without phonons or spin–orbit coupling", "program": "dft", "known_error": "In our tests HSE06 and r²SCAN disagreed on which magnets are half-metals, as on Co₂MnSi and Co₂FeSi, and we have no test of one spin's gap against measurement."}, "notes": ["HSE06 exaggerates a metal's splitting of the spins, and can make a half-metal of one that really has no such gap, or no moments.", "The calculation keeps the crystal's symmetry, so it could miss a gap that needs orbitals or charges to order, or atoms to pair.", "Spin–orbit coupling, which is left out, can open a gap in a partly filled 4d or 5d shell.", "An atomic sphere holds only a third to three quarters of a 4d or 5d ion's spin.", "The remaining notes are on the crystal's structure and ground state.", "r²SCAN+U can choose the wrong magnetic order, or give one to a crystal that really has none.", "With a U, an order of the d orbitals can distort a crystal far more than it really does."], "caution": "Some of these results are doubtful; see the notes after them.", "values": {"band_gap_eV": 0.0, "gap_of_one_spin_eV": 3.82, "sizes_of_the_largest_moments_within_atomic_spheres_μB": {"Fe": 3.48, "Tc": 0.21}}, "structure": {"cell": {"a": 9.944, "b": 5.709, "c": 7.012, "beta": 90.12}, "sites": [["K", "2a", 0, 0, 0], ["Fe", "2c", 0, 0, 0.5], ["Tc", "4i", 0.3328, 0, 0.2455], ["O", "4i", 0.1659, 0, 0.3209], ["O", "4i", 0.3362, 0, 0.0004], ["O", "8j", 0.0851, 0.2501, 0.6706]], "relaxed_in": "r²SCAN+U (U = 2.5 eV on Fe)", "starting_structure": "a calculated one from the Alexandria database"}, "ground_state": {"method": "r²SCAN+U", "program": "dft", "energy_above_hull_meV_per_atom": 100, "band_gap_eV": 0.0, "magnetic_order": "ferromagnetic", "kind_of_order_is_decided_in_this_method": false}, "notes_on_the_results": {"notes": ["It is a half-metal in HSE06: the majority spin has a gap of 3.82 eV, with the Fermi level about 2.9 eV above the gap's lower edge.", "HSE06's state is the lower of two that were found with the d or f orbitals filled differently, by 4 meV per atom.", "In r²SCAN+U it is a half-metal too.", "The remaining notes are on the crystal's structure and ground state.", "The crystal's structure is within 0.1 Å of space group P-3m1.", "The crystal's relaxation began in space group P-3m1 with 12 atoms in the primitive cell, and didn't keep that symmetry.", "The magnetic order is undecided, since the lowest states are too close to rank with confidence.", "The ground state's Fermi level lies about 0.4 eV above a gap of about 0.4 eV, with 1 electron between them for every 12 atoms.", "The crystal comes out as a metal with its U, which suits insulators: a U favours moments, and an order of charges or orbitals that would open a gap can be missed."]}, "run_times": {"this_property": ["HSE06 single point with band energies, 2 runs (12 atoms, 90 k-points, bands at 9 k-points, spin-polarised): 92 s to 2.6 min each on 16 vCPUs (Intel Xeon).", "PBEsol+U single point, 4 runs (12 atoms, 18 k-points, spin-polarised): 5 to 8 s each on 4 vCPUs (AMD EPYC), summing to 25 s.", "PBEsol+U search for the lowest filling of the orbitals (12 atoms, 18 k-points, spin-polarised, light settings): 1.8 min on 4 vCPUs (AMD EPYC).", "Together these used 75 vCPU-minutes."]}}